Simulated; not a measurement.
{"material": "amorphous Ge₁₇In₁₂Te₇₁", "nominal_atomic_percent": {"Ge": 17.0, "In": 12.0, "Te": 71.0}, "how_its_cells_were_made": "A learned potential (a NEP) cooled 6 melts of about 100 atoms (starting temperature 1200 K) at 0.7 K/ps, under 0.3 GPa, and another, PET-MAD, annealed them. VASP, in r²SCAN+rVV10 without spin, then relaxed each glass's atoms and volume at 0 K. The melts were cooled under a load, which was chosen to bring six trial glasses near their measured densities. So fast a quench leaves more disorder than a real glass has, and the composition may really crystallise or unmix.", "cell": "Number 4 of 6. One cell's values scatter about the glass's.", "atoms_in_the_cell": {"Ge": 17, "In": 12, "Te": 71}, "structure": {"method": "A learned potential's quench, last relaxed in r²SCAN+rVV10 by our DFT code.", "cubic_cell_side_angstrom": 15.163, "positions_angstrom": {"Ge": [[7.19, 7.42, 3.23], [13.32, 11.2, 10.95], [8.86, 13.93, 13.35], [11.06, 11.8, 5.81], [13.39, 3.48, 10.77], [1.43, 3.23, 9.97], [15.16, 11.05, 5.09], [9.9, 4.83, 11.8], [12.83, 11.53, 8.5], [4.93, 5.77, 10.78], [9.11, 5.74, 0.41], [4.72, 14.46, 10.46], [1.7, 10.87, 9.07], [13.39, 6.13, 14.93], [0.73, 1.57, 8.29], [2.06, 4.67, 0.56], [10.41, 8.96, 2.4]], "In": [[10.13, 2.53, 0.32], [6.4, 0.83, 2.84], [7.79, 4.16, 5.05], [1.64, 7.27, 5.33], [11.28, 13.57, 1.7], [6.65, 0.32, 7.0], [2.01, 12.38, 12.39], [14.11, 4.44, 6.54], [5.79, 11.78, 13.01], [14.49, 14.66, 2.89], [5.13, 8.06, 6.56], [3.67, 13.56, 5.04]], "Te": [[12.73, 13.39, 12.27], [3.95, 8.05, 11.44], [7.05, 4.87, 2.43], [5.35, 5.11, 6.32], [12.7, 10.73, 3.97], [2.02, 9.84, 4.02], [0.11, 3.8, 2.09], [10.24, 5.46, 5.61], [7.99, 10.61, 11.66], [5.86, 5.16, 13.21], [3.25, 6.76, 1.67], [15.07, 5.23, 9.18], [5.34, 13.26, 2.7], [13.03, 8.81, 14.37], [7.0, 1.77, 9.34], [9.72, 13.66, 10.8], [11.45, 9.48, 11.54], [1.96, 8.07, 14.39], [14.72, 9.99, 7.47], [9.15, 8.33, 4.73], [12.36, 13.69, 7.07], [11.88, 0.2, 3.78], [9.15, 11.77, 2.13], [3.68, 1.83, 2.65], [8.3, 1.33, 4.91], [2.61, 11.53, 0.04], [10.74, 4.14, 9.3], [2.68, 7.75, 7.87], [0.1, 1.28, 0.84], [0.53, 13.29, 9.91], [3.32, 5.18, 4.22], [8.71, 12.42, 4.81], [0.43, 9.92, 11.38], [7.37, 2.06, 0.56], [5.23, 9.02, 3.91], [13.47, 1.21, 9.16], [14.16, 6.58, 4.8], [5.08, 10.29, 0.05], [11.04, 15.11, 14.52], [5.99, 14.59, 13.23], [1.23, 5.48, 13.34], [2.4, 14.66, 8.38], [3.16, 15.11, 12.59], [4.56, 11.6, 6.84], [11.27, 6.77, 8.44], [3.74, 2.79, 0.04], [11.53, 3.19, 2.66], [3.03, 14.29, 1.38], [7.8, 3.36, 12.43], [13.0, 7.41, 10.55], [8.14, 8.3, 0.94], [11.62, 3.1, 6.59], [10.68, 10.17, 7.83], [7.08, 5.82, 9.12], [14.85, 13.57, 14.09], [0.72, 13.64, 5.21], [11.44, 6.05, 1.85], [11.7, 3.66, 13.34], [13.85, 12.24, 1.31], [9.68, 7.09, 13.1], [7.2, 8.46, 8.41], [3.93, 3.63, 9.64], [14.94, 8.1, 1.1], [6.85, 12.8, 7.86], [9.59, 11.36, 13.82], [0.54, 2.57, 12.3], [9.62, 1.17, 10.02], [0.8, 2.45, 5.87], [6.98, 7.88, 12.48], [4.25, 11.68, 10.66], [4.13, 1.01, 6.01]]}}, "density": {"method": "The volume that VASP's r²SCAN+rVV10 gave after the learned potential's quench.", "known_error": "It was about 4% under the measured density in 32 chalcogenide glasses and films.", "g_per_cm3": 5.56}, "thermal_conductivity": {"method": "Calculated by the harmonic theory of Allen and Feldman, in r²SCAN+rVV10 without spin, by our plane-wave PAW DFT code. That relaxed the cell's atoms again at its volume, to 0.003 eV/Å, and found its force constants by perturbation theory, at 300 eV and Γ. They were interpolated to 4×4×4 wavevectors, with the long-ranged forces of the Born charges. A mode's diffusivity sums its couplings to the others by the heat flux, and we gave that sum's delta function a Gaussian's standard deviation of 0.28 meV, which is four spacings of the lower half of the modes. The modes have Bose–Einstein statistics, and the structure is frozen at every temperature. Anharmonicity, the long free paths of sound waves, any electrons' heat and a film's interfaces are left out.", "known_error": "It usually reads low, and it failed its check on changes. For about 35 chalcogenide glasses and films at room temperature, it gave a median of about 0.75 of the measured value, and 0.6 to 1.15 for eight in ten. Most bulk selenides read about 0.7, as did Ge₂Sb₂Te₅, the best-measured film, while one laboratory's films and two Te-rich glasses mostly read high. It followed the changes among bulk Ge–Ga–Se glasses, but among like tellurides it did worse than assuming none. Other temperatures are unchecked, and many such glasses soften or crystallise below 600 K.", "at_300_k_w_per_m_k": 0.13, "along_x_y_and_z_at_300_k_w_per_m_k": [0.124, 0.125, 0.139], "by_temperature_w_per_m_k": {"100 K": 0.122, "150 K": 0.127, "200 K": 0.128, "250 K": 0.129, "300 K": 0.13, "400 K": 0.13, "500 K": 0.13, "600 K": 0.13}}, "dielectric_response": {"method": "Perturbation theory in r²SCAN+rVV10 by our DFT code, on one shifted k-point, with the ions' part from the harmonic modes at Γ. One soft mode can dominate that part in a cell.", "known_error": "These weren't checked against measurements, and defect levels in a quenched cell's gap can inflate them. In 99 chalcogenide cells the electronic constant was a median 6% above that of a method in VASP, and the static one 9%. In this cell, the program warned that the k-points may be too few for this response.", "electronic_dielectric_constant": 16.1, "static_dielectric_constant": 38.2, "mean_born_charges_e": {"Ge": 2.28, "In": 2.85, "Te": -1.03}}, "run_times": ["r²SCAN+rVV10 relaxation, perturbation theory with a field and Allen–Feldman sums in our DFT code (100 atoms): 3,584 s on 16 vCPUs (AMD EPYC)."]}